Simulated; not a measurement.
{"formula": "Sr3Rh2Ga9", "space_group": "Immm", "property": "orbital make-up of the electronic states", "method": {"name": "r²SCAN, with Löwdin's projections of the states", "program": "our DFT code", "known_error": "In our tests on 61 crystals, our DFT code and VASP agreed within 0.05 eV on a centre and 1 point on a share nine times in ten, but another choice of orbitals often changes a share by 10 to 60% of itself, and typically moves a centre by 0.1 eV, or by 0.3 for an early metal's d and 0.7 for a metal's p."}, "notes": ["Our DFT code projects the states on free atoms' orbitals, made orthogonal by Löwdin's method, and our own script averages over energy, so counts and shares are approximate.", "A shell's centre is the mean energy of the middle 80% of its filled states, over all its element's atoms, and its marks are the means around their 10% and 90% points. Its count includes its share of the bonds, so a formally empty shell has one too.", "Energies are from the Fermi level, and states are counted down to −12 eV, or −17 for Ga 4s and Ga 4p. A shell may have gaps between its marks, so its centre is a mean and needn't be a level. Weight in a distant band can pull a mark far out, and the centre too.", "Densities of states are of both spins, and are converged to about 5%, except beside narrow peaks and in dips. Those at the Fermi level are averaged over about 0.1 eV, so beside a steep edge they take in its tail.", "The rest of the states lies in shells that aren't named, such as most elements' outer s, or in no orbital, as between the atoms. Most metals' empty p shells aren't projected on, so their neighbours' counts and shares take in part of that weight.", "The empty d shell of Sr is projected on for the shares, and not for the counts.", "The d shell of Sr is wide enough to take in part of the neighbours' states, so its weight at the Fermi level can be too high."], "values": {"filled_shells": {"Rh 4d": {"electrons_per_atom": 8.5, "centre_eV": -2.27, "lower_mark_eV": -4.2, "upper_mark_eV": -0.9}, "Ga 4s": {"electrons_per_atom": 1.2, "centre_eV": -6.36, "lower_mark_eV": -9.2, "upper_mark_eV": -2.0}, "Ga 4p": {"electrons_per_atom": 2.3, "centre_eV": -2.96, "lower_mark_eV": -7.4, "upper_mark_eV": -0.6}}, "states_at_the_fermi_level_per_eV_per_atom": 0.33, "mean_states_per_eV_per_atom_in_ranges_from_the_fermi_level": {"−1.5 to 0 eV": 0.55, "−0.3 to 0 eV": 0.36, "0 to 0.3 eV": 0.29, "0 to 1.5 eV": 0.35}, "shares_at_the_fermi_level_percent": {"Ga 4p": 51, "Sr 4d": 19, "Rh 4d": 19, "Ga 4s": 7, "the rest": 4}, "states_at_the_fermi_level_per_eV_per_atom_of_its_element": {"Sr 4d": 0.29, "Rh 4d": 0.42, "Ga 4s": 0.038, "Ga 4p": 0.26}}, "structure": {"cell": {"a": 4.322, "b": 10.314, "c": 12.743}, "sites": [["Sr", "2a", 0, 0, 0], ["Sr", "4i", 0, 0, 0.3144], ["Rh", "4h", 0, 0.2319, 0.5], ["Ga", "2d", 0.5, 0, 0.5], ["Ga", "8l", 0, 0.2844, 0.1159], ["Ga", "8l", 0, 0.3461, 0.3264]], "relaxed_in": "r²SCAN", "starting_structure": "a calculated one from the Alexandria database"}, "ground_state": {"method": "r²SCAN", "program": "our DFT code", "energy_above_hull_meV_per_atom": 77, "magnetic_order": "none"}, "notes_on_the_results": {"notes": ["Within 1.5 eV of the Fermi level the density of states, per eV and atom and averaged over about 0.1 eV, is highest (0.82) at −1.40 eV. Within 1.5 eV of the Fermi level it is lowest (0.26) at +1.20 eV."]}, "run_times": {"this_property": ["Our DFT code, r²SCAN single point with density of states, 2 runs (14 atoms, 9×9×9 k-mesh, 17×17×17 k-mesh for the density of states): 3.0 min each on 16 vCPUs (Intel Xeon).", "Of these, the runs added for the analysis of the shells (methods run: r²SCAN) used 49 vCPU-minutes.", "Of these, the runs added for the analysis of the Fermi level (methods run: r²SCAN) used 48 vCPU-minutes.", "A calculation may also rest on runs that weren't added for it."]}}